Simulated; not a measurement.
{"step": "cyclo[C(CH)CHCHCHCH]* + O* → cyclo[C(C)CHCHCHCH]* + OH*", "face": "Rh(100)", "about": "Part of a network of reactions for the thermal atomic layer deposition of Rh on itself. The slab was cut from the crystal at rev-vdW-DF2's lattice (a = 3.811 Å), and is 7.6 Å thick, with its lowest 60% of atoms held. In rev-vdW-DF2 its surface energy is 14% above that of the lowest face that was tried, (111). In rev-vdW-DF2's tests of this slab with Cl, CO and an adatom, a finer k-mesh than the energies' moved an energy of adsorption by up to 0.01 eV (0.6%), a wider cell (where the site was the same) by 0.007 eV (0.4%), and more held layers by 0.02 eV (1.1%), where the percentages are of those energies' mean size.", "method": "Plane-wave PAW DFT in our DFT code. rev-vdW-DF2 made the structures and vibrations, from starts that learned potentials proposed, and r²SCAN+rVV10, optB88-vdW and RPBE are single points on those structures. optB88-vdW is close kin to rev-vdW-DF2, so their agreement shows little, and RPBE has no dispersion, so it binds large fragments too weakly. A star marks what is adsorbed. Each fragment is alone in its cell on a clean face, where a film that grows is crowded and rough. Energies are electronic, with no zero-point energy unless they say so. The slab is Rh80, with its lowest 48 atoms held, in a cell of 1.16 nm² by 22.5 Å, with a dipole correction. Its k-mesh is 2×2 shifted for structures and 3×3 for energies, which are extrapolated from a Gaussian smearing of 0.2 eV. Each energy had a search for lower electronic states. rev-vdW-DF2's also tested for a magnet, and the other methods have spin only where it found one. Wavenumbers are with the slab held still, so by the reduced mass the stretch of a bond to one of its atoms is too low, by up to about half where that atom is much the lighter. Reactants and products are each at their lowest found, and apart, from runs that aren't among those timed here. Atoms count as bonded within 1.22 times the sum of their covalent radii plus 0.1 Å, and hollows of different stacking aren't told apart.", "search": "The learned potential PET-MAD began 18 scans and 40 guesses with the bonds half made, and refined the lowest, which it also tried at 24 other places. Another learned potential climbed from 32 copies of the lowest tops. DFT tried 4 of the lowest paths, and a lower one may exist. Moves between sites and conformers are taken to be faster than the step. One calculator jumped between all these structures, which is the likely cause of any warning on its trajectory's energy.", "known_errors": ["Against 15 barriers of small molecules on Ru, Rh, Ir and NiAl, derived from measurements (three are those of functionals that match molecular beams, one of them RPBE), the mean absolute error was 0.41 eV (46% of the mean size) in rev-vdW-DF2, 0.50 (55%) in r²SCAN+rVV10, 0.35 (39%) in optB88-vdW and 0.16 (18%) in RPBE. On average rev-vdW-DF2 put the 7 from the gas 0.56 eV (77%) too low, the 5 splittings on the surface 0.29 eV (31%) too low and the 3 recombinations 0.28 eV (22%) too high. In rev-vdW-DF2, 29 differences between them of over 0.2 eV (0.87 on average) were 58% off, and 86% had the right sign. So rev-vdW-DF2 missed our pass mark (0.2 eV and 25%, with differences under 50% off and 85% right in sign). RPBE met it. Trends between faces are barely tested. No measured case had a halogen, a precursor or a large ligand, or was on Mo or a silicide.", "A random 162 steps were searched again on PET-MAD alone, about three times as hard and from another seed. In rev-vdW-DF2 its top was over 0.1 eV lower (about 14% of a typical barrier) in 24, and that much higher in 11. Only 10 of the lower ones were converged saddles that lead to the products, and those were at most 0.5 eV lower.", "As a test of the program alone, VASP made r²SCAN+rVV10 single points on the same structures for 1099 steps of smaller fragments without spin. Its barriers differed from our DFT code's by a mean 0.004 eV (0.6% of their mean size), and by at most 0.03."], "outcome": "The top is a saddle that was converged on DFT's forces, with a negative curvature along its mode. DFT relaxations from its two sides gave the structures before and after it. Those could stop at 0.05 eV/Å, so either may be a shelf and no true minimum.", "top_above_the_reactants_eV": {"rev-vdW-DF2": 1.08, "r²SCAN+rVV10": 1.15, "optB88-vdW": 1.1, "RPBE": 1.06, "range": "0.09 eV, 8% of their mean size (0.07 eV without RPBE)"}, "reaction_energy_eV": {"rev-vdW-DF2": -0.09, "r²SCAN+rVV10": -0.14, "optB88-vdW": -0.05, "RPBE": -0.17, "range": "0.12 eV, 107% of their mean size (0.09 eV without RPBE)", "signs": "agree"}, "rates": {"about": "By transition-state theory, at kT/h over the highest in free energy of the top and the two sides, with no tunnelling, diffusion or count of equivalent paths. Where two fragments meet, a constant is per site, and is to be multiplied by both coverages. The adsorbate's atoms vibrate harmonically on a rigid slab, with imaginary modes and those under 50 cm⁻¹ raised to that, which understates the entropy of what is loosely bound.", "°C": [200, 300, 400], "forward": {"rev-vdW-DF2_zero_point_change_to_the_top_eV": -0.08, "rev-vdW-DF2_prefactor_over_the_top_at_300_°C_per_s": "3.7e+12", "log10_rate_constant_per_s": {"rev-vdW-DF2": [1.9, 3.8, 5.1], "r²SCAN+rVV10": [1.2, 3.2, 4.6], "optB88-vdW": [1.7, 3.6, 5.0], "RPBE": [2.1, 4.0, 5.3], "range": [0.9, 0.8, 0.7], "range_without_RPBE": [0.7, 0.6, 0.5]}}, "backward": {"rev-vdW-DF2_zero_point_change_to_the_top_eV": -0.12, "rev-vdW-DF2_prefactor_over_the_top_at_300_°C_per_s": "2.6e+12", "log10_rate_constant_per_s": {"rev-vdW-DF2": [1.2, 3.2, 4.5], "r²SCAN+rVV10": [-0.1, 2.1, 3.6], "optB88-vdW": [1.5, 3.4, 4.7], "RPBE": [0.5, 2.6, 4.1], "range": [1.6, 1.3, 1.1], "range_without_RPBE": [1.6, 1.3, 1.1]}}}, "in_rev-vdW-DF2": {"apart": {"cyclo[C(CH)CHCHCHCH]*": "C to 2 Rh (×2); C to 1 Rh (×4)", "O*": "O to 4 Rh", "cyclo[C(C)CHCHCHCH]*": "C to 4 Rh; C to 2 Rh; C to 1 Rh (×4)", "OH*": "O to 2 Rh"}, "along_the_path": {"before": {"eV_against_the_top_on_the_structures_mesh": -0.63, "parting_C1–H2_Å": 1.1, "forming_H2–O12_Å": 2.3, "bonded": "C to 2 Rh; C to 1 Rh (×5); O to 2 Rh"}, "top": {"eV_against_the_top_on_the_structures_mesh": 0.0, "parting_C1–H2_Å": 1.37, "forming_H2–O12_Å": 1.24, "bonded": "C to 2 Rh; C to 1 Rh (×5); O to 2 Rh"}, "after": {"eV_against_the_top_on_the_structures_mesh": -1.09, "parting_C1–H2_Å": 3.37, "forming_H2–O12_Å": 0.98, "bonded": "C to 4 Rh; C to 2 Rh; C to 1 Rh (×4); O to 2 Rh"}}, "at_the_top": {"bonds_to_the_slab_Å": {"C1–Rh(s)": [1.97, 2.06], "C3–Rh(s)": [2.13], "C4–Rh(s)": [2.09], "C6–Rh(s)": [2.22], "C8–Rh(s)": [2.24], "C10–Rh(s)": [2.32], "O12–Rh(s)": [1.99, 2.0]}, "own_bonds_Å": {"C1–H2": 1.37, "C1–C3": 1.45, "C3–C4": 1.49, "C4–C6": 1.48, "C6–C8": 1.47, "C3–C10": 1.47, "C8–C10": 1.45, "H2–O12": 1.24}, "bader_charge_e": -0.97, "bader_charges_e": {"C1": -0.38, "C3": -0.07, "C4": -0.09, "C6": -0.1, "C8": -0.09, "C10": -0.1, "O12": -0.83}, "work_function_eV": {"clean": 5.37, "with_it": 4.86}, "d_band_centre_of_the_bonded_atoms_when_clean_eV": -1.69, "largest_move_of_a_slab_atom_Å": 0.19, "wavenumbers_cm-1": "1439i 106 161 195 276 339 350 353 442 462 509 572 577 626 687 736 739 766 816 850 869 921 967 1020 1098 1144 1172 1196 1234 1256 1296 1317 3028 3039 3076 3110", "structure_Å": "C1 0.00 0.00 1.54; H2 1.35 -0.09 1.77; C3 -0.69 1.19 1.99; C4 -2.13 1.57 2.00; H5 -2.86 0.97 2.55; C6 -2.18 3.06 2.05; H7 -2.99 3.55 2.61; C8 -0.81 3.57 2.10; H9 -0.57 4.50 2.62; C10 0.09 2.43 2.09; H11 1.13 2.47 2.41; O12 2.56 -0.03 1.50; Rh(s) -0.04 -1.41 0.16; Rh(s) 0.10 1.38 0.02; Rh(s) -2.66 1.31 -0.01; Rh(s) -2.65 3.97 0.08; Rh(s) 0.04 4.04 0.09; Rh(s) 2.76 -1.42 0.10; Rh(s) 2.79 1.36 0.08"}}, "run_times": ["a search for a fragment's poses with the learned potential PET-MAD (91 atoms): 742 s on 16 vCPUs (AMD EPYC).", "a search for a step's saddles with the learned potential PET-MAD (92 atoms): 2,008 s on 16 vCPUs (AMD EPYC).", "rev-vdW-DF2 search for a saddle and its ends in our DFT code, with the learned potential PET-MAD choosing the steps, 2 runs (92 atoms): 957 to 1,239 s each on 16 vCPUs (AMD EPYC, Intel Xeon).", "rev-vdW-DF2 relaxation of a slab in our DFT code (80 atoms): 67 s on 16 vCPUs (Intel Xeon).", "rev-vdW-DF2 single point on a slab in our DFT code, with a search for lower electronic states, 3 runs (80 to 92 atoms): 26 to 531 s each on 16 vCPUs (AMD EPYC, Intel Xeon).", "r²SCAN+rVV10 single point on a slab in our DFT code, with a search for lower electronic states, 2 runs (80 to 92 atoms): 257 to 309 s each on 16 vCPUs (Intel Xeon).", "optB88-vdW single point on a slab in our DFT code, with a search for lower electronic states, 2 runs (80 to 92 atoms): 60 to 98 s each on 16 vCPUs (Intel Xeon).", "RPBE single point on a slab in our DFT code, with a search for lower electronic states, 2 runs (80 to 92 atoms): 41 to 51 s each on 16 vCPUs (AMD EPYC, Intel Xeon).", "searches for saddles and their ends with a learned potential, and not DFT (92 atoms): 14 s on one shared H100.", "rev-vdW-DF2 force constants of an adsorbate by finite differences in our DFT code, 2 runs (92 atoms): 1,455 to 2,043 s each on 16 vCPUs (Intel Xeon)."]}